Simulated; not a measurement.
{"formula": "Sr3Zn2P4", "space_group": "C2/m", "property": "electronic permittivity and Born charges", "method": {"name": "HSE06 perturbation theory, with the ions held, on the structure from r²SCAN", "program": "dft", "known_error": "In our tests of HSE06 on 19 crystals without moments, the electronic permittivity was typically 2% from the measured one, and at worst 35% too low."}, "notes": ["HSE06, or a U, can also open a gap in a crystal that is really a metal, and an insulator's response then doesn't apply to it.", "The structure's stability wasn't tested in HSE06."], "caution": "Some of these results are doubtful; see the notes after them.", "values": {"electronic_permittivity": null, "refractive_index": null, "principal_refractive_indices": null, "birefringence": null, "reflectance_below_the_gap": null, "electronic_polarisability_Å3_per_formula_unit": null, "electronic_permittivity_tensor": null, "born_charges_e": null}, "structure": {"cell": {"a": 15.799, "b": 4.2, "c": 6.749, "beta": 112.94}, "sites": [["Sr", "2a", 0, 0, 0], ["Sr", "4i", 0.143, 0, 0.5756], ["Zn", "4i", 0.3287, 0, 0.0339], ["P", "4i", 0.2061, 0, 0.1783], ["P", "4i", 0.4897, 0, 0.3253]], "relaxed_in": "r²SCAN", "starting_structure": "a calculated one, made by putting other elements into a structure from the Materials Project or the Crystallography Open Database and relaxing it with the learned potential PET-OMat"}, "ground_state": {"method": "r²SCAN", "program": "dft", "energy_above_hull_meV_per_atom": 2, "magnetic_order": "none"}, "notes_on_the_results": {"notes": ["The numbers that follow are only as calculated, and are too unsure to count as results. The response to a field didn't converge with the k-points of our usual mesh, and no finer one was run.", "Electronic permittivity ε∞, with the ions held: 8.26 along b, and from 7.53 to 8.93 in the plane of a and c, with a mean of 8.24. Well below the gap and above the vibrations, the mean gives a refractive index of 2.871, and the birefringence is 0.245.", "Born charges in e, as means over directions: Sr1 +2.67 (principal values +2.13, +2.42 and +3.45), Sr2 +2.46 (principal values +2.25, +2.49 and +2.65), Zn +1.73 (principal values +1.01, +2.05 and +2.13), P1 −3.18 (principal values −3.42, −3.34 and −2.78), P2 −2.35 (principal values −2.61, −2.42 and −2.02).", "The crystal has no gap in r²SCAN, and a separate run found one of 0.25 eV in HSE06.", "Where the gap without exact exchange is narrow or closed, as it is here, HSE06's electronic permittivity can be far off.", "The remaining notes are on the crystal's structure and ground state.", "The ground state's bands, in r²SCAN, touch or overlap only slightly, and that functional can close a real gap."]}, "run_times": {"this_property": ["HSE06 single point (9 atoms, 48 k-points): 16 s on 16 vCPUs (AMD EPYC).", "HSE06 DFPT permittivity and Born charges with their ground state (9 atoms, 48 k-points): 11 min on 32 vCPUs (AMD EPYC).", "Together these used 5.7 vCPU-hours."]}}